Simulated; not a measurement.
{"formula": "Cu4FeSe4", "space_group": "I-42m", "property": "magnetic moments under pressure", "method": {"name": "r²SCAN, from cells of slightly less and more volume with the shape and atoms relaxed, at 0 K", "program": "dft", "known_error": "In our tests of r²SCAN on three strongly magnetic metals, the net moment's fall with pressure was within 12% of the measured one in two of them, but three times too small in YFe₂, and in 29 crystals whose d ln m/d ln V was 1 or more, another meta-GGA found no magnetic order in half, and typically differed by a factor of two in the rest."}, "notes": ["The remaining notes are on the crystal's structure and ground state.", "r²SCAN can give a metal moments that are too large, or that the real one lacks, and can choose the wrong order."], "caution": "The crystal's structure or ground state is in some doubt; see the notes after the results.", "values": {"log_moment_slope_with_log_volume": 0.1, "hydrostatic_bulk_modulus_GPa": 70.5}, "structure": {"cell": {"a": 5.56, "c": 11.159}, "sites": [["Cu", "4c", 0, 0.5, 0], ["Cu", "4e", 0, 0, 0.2436], ["Fe", "2a", 0, 0, 0], ["Se", "8i", 0.2473, 0.2473, 0.3748]], "relaxed_in": "r²SCAN", "starting_structure": "a calculated one from the Alexandria database"}, "ground_state": {"method": "r²SCAN", "program": "dft", "energy_above_hull_meV_per_atom": 12, "magnetic_order": "ferromagnetic"}, "notes_on_the_results": {"notes": ["With 2% less and more volume (steps of 0.02 in ln V), and the shape and atoms relaxed, in the same magnetic order, the pressure changes by +1.48 and −1.34 GPa, which is a bulk modulus of 70.5 GPa. Each 1% of volume changes a by 0.37% and c by 0.27%.", "The integral of the spin density's size, which is 0.48 μB per atom, changes by −0.21% when squeezed and by +0.21% when stretched, so d ln m/d ln V is 0.10. The net moment doesn't change.", "The remaining notes are on the crystal's structure and ground state.", "The Fe ions lie on a symmetry axis and, by a rough count from the net moment, may have their d level partly filled. Uniform strains that split it led to no clearly lower state, but no run started from a Jahn–Teller distortion that alternates from ion to ion. So r²SCAN could have missed a gap that needs such a distortion, or an order of the orbitals or charges."]}, "run_times": {"this_property": ["r²SCAN relaxation in a fixed cell, 5 runs (9 atoms, 600 k-points, spin-polarised): from 28 s (2 steps) to 48 s (4 steps) on 16 vCPUs (AMD EPYC), summing to 3.0 min."]}}